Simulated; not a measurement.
{"material": "amorphous Al₀.₇Ge₀.₃O₁.₆₅ on Ge", "family": "amorphous insulators on silicon, germanium and other cubic channels", "design": {"channel": "Ge", "host": "Al", "guest": "Ge", "share": 0.3, "nitrogen": 0}, "what": "one cell of amorphous Al₀.₇Ge₀.₃O₁.₆₅", "formula": "Al32Ge14O76", "method": "Quenched from the melt with the learned potential PET-MAD, which also gave the vibrations, and relaxed with its cell in r²SCAN (our DFT code). The gap with vibrations is from one snapshot, so its difference from the gap at rest is noisy. A gap is at Γ. It passes over one filled level for every 20 anions, and up to as many empty ones that are spread over fewer than ten atoms. Our DFT code is version 0.2.0, and VASP is version 6.6.1, in our patched build r10. PET-MAD gives forces in two ways, as the gradient of its energy and by a quicker direct prediction, which needn't agree with it. This cell was quenched with the gradient, and the glasses in the method's own check against measurements with the direct forces. The optical permittivity is from r²SCAN in VASP.", "check_against_measurements": {"summary": "This method failed its check, against internal photoemission from one group on 12 channels and photoemission from seven groups on silicon. Between channels, a change in the insulator's conduction edge over the channel's valence edge was 0.68 eV off (root mean square), where 0.5 was allowed and predicting no change gives 0.70. A change of insulator was 0.69 eV off for electrons, against 0.64, and 0.87 for holes, against 0.92. Without silica, both were about twice as far off as predicting no change. Against internal photoemission, the conduction edges of insulators other than silica lay 0.5 eV too low on silicon, on average, and 0.5 eV too high on germanium. Barriers for holes were 0.7 eV too high on average, and Al₂O₃'s and HfO₂'s on silicon 0.9 to 2.3 eV too high. Nine of the alloy channels weren't compared, SiGe among them. The channel's gap, which the barrier for electrons subtracts, is unchecked, as are the density, the permittivity and the bonds.", "properties": {}}, "caveats": ["By our own rule, a cell is partly crystallised if its cations' strongest Bragg peak is over half a perfect crystal's. Glassy ones have 0.15 to 0.4 of it, and some lie between.", "The hybrid's gaps of these glasses can miss those of real films by about 2 eV either way. Silica's is 9.9 eV against a measured 8.9 (Afanas'ev and Stesmans, 2000)."], "quench_ps": 14.7, "partly_crystallised": false, "density_g_cm3": 3.426, "optical_permittivity_zz": 2.752, "gap_ev": {"r2scan": 3.95, "hse06": 5.118, "dielectric_dependent_pbe0": 7.056, "dielectric_dependent_pbe0_with_vibrations": 6.639}, "cations": {"Al": {"anions_around": 4.531, "median_bond_angstrom": 1.805}, "Ge": {"anions_around": 4.214, "median_bond_angstrom": 1.763}}, "largest_force_left_ev_angstrom": 0.024, "structure_from_learned_potential": {"lattice_angstrom": [[11.457, 0.0, 0.0], [0.0, 11.457, 0.0], [0.0, 0.0, 11.457]], "sites_fractional": [["O", 0.0665, 0.5403, 0.0024], ["O", 0.0252, 0.4791, 0.5292], ["O", 0.8605, 0.6617, 0.631], ["O", 0.404, 0.5619, 0.9814], ["Al", 0.6942, 0.295, 0.3776], ["O", 0.0313, 0.6994, 0.1877], ["Al", 0.2586, 0.0336, 0.8256], ["O", 0.6457, 0.2119, 0.5057], ["Al", 0.0897, 0.8211, 0.0929], ["O", 0.8224, 0.8652, 0.5109], ["O", 0.4204, 0.2421, 0.6259], ["O", 0.913, 0.0997, 0.0877], ["Al", 0.2826, 0.2751, 0.3503], ["O", 0.232, 0.6388, 0.3365], ["Al", 0.2122, 0.0912, 0.1504], ["O", 0.1247, 0.1748, 0.0281], ["Al", 0.6846, 0.9288, 0.8128], ["Al", 0.5235, 0.5861, 0.57], ["Al", 0.2965, 0.7406, 0.6999], ["Al", 0.659, 0.6838, 0.8749], ["Ge", 0.4395, 0.8694, 0.9086], ["O", 0.9027, 0.597, 0.3825], ["Ge", 0.2096, 0.0609, 0.5352], ["Al", 0.9227, 0.5211, 0.9296], ["O", 0.9396, 0.8788, 0.0705], ["Al", 0.0298, 0.212, 0.3039], ["Ge", 0.4505, 0.1087, 0.0159], ["O", 0.9605, 0.0805, 0.3169], ["Al", 0.4208, 0.5789, 0.8236], ["O", 0.8678, 0.5259, 0.088], ["O", 0.4111, 0.8067, 0.3193], ["Al", 0.2426, 0.2585, 0.9831], ["O", 0.6404, 0.6757, 0.5289], ["O", 0.1392, 0.8004, 0.6974], ["O", 0.555, 0.4324, 0.5957], ["O", 0.5455, 0.9653, 0.8633], ["Ge", 0.9008, 0.7014, 0.7762], ["Al", 0.5045, 0.2924, 0.5068], ["O", 0.562, 0.0132, 0.3491], ["O", 0.7097, 0.0382, 0.7087], ["O", 0.4527, 0.5735, 0.1856], ["O", 0.4241, 0.645, 0.6735], ["Ge", 0.3496, 0.8508, 0.1903], ["Al", 0.9695, 0.7301, 0.3252], ["O", 0.6961, 0.7894, 0.7351], ["O", 0.2632, 0.4012, 0.0108], ["O", 0.0629, 0.4754, 0.2693], ["O", 0.4115, 0.201, 0.3869], ["O", 0.7202, 0.8389, 0.9428], ["O", 0.6386, 0.6256, 0.029], ["O", 0.1093, 0.974, 0.1509], ["Al", 0.5306, 0.5125, 0.3096], ["Ge", 0.3861, 0.4469, 0.0935], ["O", 0.8064, 0.2671, 0.672], ["O", 0.3376, 0.0052, 0.219], ["O", 0.5578, 0.3712, 0.375], ["O", 0.8568, 0.0943, 0.5095], ["O", 0.0136, 0.6003, 0.8032], ["O", 0.2366, 0.7834, 0.1232], ["Ge", 0.3254, 0.3032, 0.7264], ["Ge", 0.6454, 0.0468, 0.2315], ["Al", 0.3468, 0.7006, 0.4087], ["Ge", 0.7399, 0.7685, 0.5857], ["O", 0.8097, 0.3841, 0.3991], ["Ge", 0.824, 0.2768, 0.8234], ["O", 0.195, 0.2033, 0.4925], ["Al", 0.2161, 0.4956, 0.315], ["O", 0.4198, 0.4126, 0.7916], ["O", 0.2386, 0.4015, 0.4337], ["O", 0.7839, 0.7345, 0.1804], ["O", 0.0237, 0.303, 0.4247], ["O", 0.3162, 0.9882, 0.4591], ["O", 0.8111, 0.6273, 0.8766], ["O", 0.5004, 0.7267, 0.8882], ["O", 0.043, 0.7334, 0.4712], ["O", 0.107, 0.0052, 0.8756], ["Al", 0.0073, 0.1026, 0.9581], ["Al", 0.4125, 0.046, 0.3589], ["Al", 0.1398, 0.8229, 0.5446], ["Al", 0.952, 0.9817, 0.1955], ["O", 0.3343, 0.1831, 0.0869], ["O", 0.6715, 0.3376, 0.8395], ["O", 0.4562, 0.5873, 0.4287], ["Al", 0.7899, 0.8492, 0.0793], ["Ge", 0.7385, 0.5968, 0.1446], ["O", 0.5199, 0.3726, 0.0813], ["Al", 0.9259, 0.9758, 0.4422], ["O", 0.9428, 0.8769, 0.3177], ["O", 0.3171, 0.4026, 0.237], ["Al", 0.1332, 0.3489, 0.5358], ["O", 0.349, 0.0013, 0.9609], ["O", 0.9254, 0.848, 0.7888], ["O", 0.7619, 0.9645, 0.184], ["Al", 0.0143, 0.5546, 0.1447], ["Ge", 0.9493, 0.4363, 0.3867], ["O", 0.2828, 0.2014, 0.8431], ["Al", 0.5745, 0.4167, 0.7475], ["O", 0.1941, 0.3595, 0.6773], ["O", 0.9405, 0.2989, 0.2088], ["Ge", 0.833, 0.22, 0.1414], ["O", 0.2821, 0.7613, 0.5399], ["O", 0.7203, 0.1889, 0.256], ["O", 0.1052, 0.7713, 0.941], ["O", 0.5598, 0.0598, 0.1072], ["Al", 0.074, 0.8654, 0.8222], ["O", 0.3264, 0.8676, 0.7998], ["O", 0.8981, 0.1497, 0.8627], ["O", 0.083, 0.9645, 0.5086], ["Al", 0.9646, 0.6169, 0.5267], ["O", 0.5894, 0.5583, 0.8015], ["O", 0.4561, 0.8192, 0.0743], ["Al", 0.4891, 0.663, 0.0572], ["Al", 0.6068, 0.3029, 0.9802], ["O", 0.6737, 0.5252, 0.2563], ["O", 0.2314, 0.0488, 0.6806], ["O", 0.2662, 0.6295, 0.8126], ["Ge", 0.7529, 0.1394, 0.6048], ["O", 0.7478, 0.2747, 0.0325], ["O", 0.9115, 0.3874, 0.8696], ["O", 0.1788, 0.1938, 0.2639], ["O", 0.5167, 0.198, 0.9186], ["Al", 0.1395, 0.6272, 0.8952]]}, "structure_after_r2scan": {"lattice_angstrom": [[11.378, 0.094, 0.009], [0.094, 11.675, 0.064], [0.009, 0.064, 11.298]], "sites_fractional": [["O", 0.0693, 0.5422, 0.0023], ["O", 0.0216, 0.4783, 0.5286], ["O", 0.8593, 0.6653, 0.6285], ["O", 0.403, 0.5626, 0.9815], ["Al", 0.6953, 0.2917, 0.3771], ["O", 0.0318, 0.6996, 0.1876], ["Al", 0.256, 0.0367, 0.8279], ["O", 0.6471, 0.2116, 0.5073], ["Al", 0.0907, 0.8212, 0.0946], ["O", 0.8139, 0.8675, 0.5051], ["O", 0.4206, 0.2474, 0.6264], ["O", 0.9116, 0.0968, 0.0852], ["Al", 0.2821, 0.2725, 0.3493], ["O", 0.2326, 0.6305, 0.3355], ["Al", 0.2137, 0.0893, 0.1509], ["O", 0.1273, 0.1731, 0.0276], ["Al", 0.6855, 0.9274, 0.8153], ["Al", 0.526, 0.5868, 0.5693], ["Al", 0.2955, 0.7423, 0.6973], ["Al", 0.6584, 0.685, 0.8763], ["Ge", 0.4377, 0.8673, 0.909], ["O", 0.8968, 0.5953, 0.3786], ["Ge", 0.2061, 0.0577, 0.5352], ["Al", 0.9247, 0.5252, 0.9281], ["O", 0.9411, 0.8793, 0.0719], ["Al", 0.0297, 0.2107, 0.3068], ["Ge", 0.4525, 0.1055, 0.0125], ["O", 0.9609, 0.0814, 0.3165], ["Al", 0.4209, 0.5811, 0.8226], ["O", 0.8691, 0.5309, 0.09], ["O", 0.4132, 0.7991, 0.3202], ["Al", 0.2445, 0.2575, 0.985], ["O", 0.6386, 0.6785, 0.5261], ["O", 0.137, 0.8014, 0.695], ["O", 0.5588, 0.4355, 0.5946], ["O", 0.5432, 0.962, 0.8625], ["Ge", 0.9004, 0.7058, 0.7744], ["Al", 0.5059, 0.2936, 0.5067], ["O", 0.5632, 0.0122, 0.3532], ["O", 0.7131, 0.0413, 0.7171], ["O", 0.4517, 0.5686, 0.1861], ["O", 0.4259, 0.6478, 0.6718], ["Ge", 0.3505, 0.8521, 0.1933], ["Al", 0.9449, 0.7327, 0.314], ["O", 0.6945, 0.7913, 0.7352], ["O", 0.2666, 0.3979, 0.0057], ["O", 0.062, 0.4731, 0.2692], ["O", 0.4131, 0.2005, 0.3864], ["O", 0.7211, 0.8393, 0.9472], ["O", 0.6406, 0.6353, 0.0365], ["O", 0.1116, 0.9746, 0.1494], ["Al", 0.5311, 0.5102, 0.3109], ["Ge", 0.3864, 0.4457, 0.0918], ["O", 0.8087, 0.2674, 0.6693], ["O", 0.3388, 0.0033, 0.2221], ["O", 0.5581, 0.3688, 0.3722], ["O", 0.8595, 0.091, 0.514], ["O", 0.0142, 0.605, 0.8017], ["O", 0.2381, 0.7849, 0.127], ["Ge", 0.3264, 0.3073, 0.7291], ["Ge", 0.6461, 0.0461, 0.2333], ["Al", 0.345, 0.6943, 0.4066], ["Ge", 0.7364, 0.7702, 0.5829], ["O", 0.8078, 0.3826, 0.3924], ["Ge", 0.8273, 0.2834, 0.8221], ["O", 0.1917, 0.1994, 0.4942], ["Al", 0.216, 0.4909, 0.3162], ["O", 0.4202, 0.4161, 0.7913], ["O", 0.2377, 0.3951, 0.4348], ["O", 0.7962, 0.7344, 0.1925], ["O", 0.021, 0.3029, 0.4261], ["O", 0.3198, 0.9895, 0.4633], ["O", 0.8117, 0.6323, 0.8773], ["O", 0.5, 0.7261, 0.8896], ["O", 0.0341, 0.7335, 0.4659], ["O", 0.1055, 0.0033, 0.8778], ["Al", 0.0102, 0.1035, 0.958], ["Al", 0.4138, 0.0489, 0.3618], ["Al", 0.1333, 0.8184, 0.5387], ["Al", 0.9547, 0.9832, 0.1948], ["O", 0.3376, 0.1798, 0.0879], ["O", 0.6712, 0.3376, 0.8375], ["O", 0.4559, 0.5835, 0.4292], ["Al", 0.7921, 0.8496, 0.0842], ["Ge", 0.7417, 0.6017, 0.1516], ["O", 0.5211, 0.3714, 0.0794], ["Al", 0.9255, 0.9756, 0.4411], ["O", 0.943, 0.8801, 0.3161], ["O", 0.3154, 0.399, 0.2349], ["Al", 0.131, 0.3445, 0.5377], ["O", 0.3483, 0.0018, 0.9607], ["O", 0.9241, 0.8494, 0.788], ["O", 0.7626, 0.9627, 0.187], ["Al", 0.0167, 0.5581, 0.1461], ["Ge", 0.947, 0.4359, 0.3863], ["O", 0.2847, 0.2015, 0.8429], ["Al", 0.5759, 0.4212, 0.748], ["O", 0.1917, 0.3593, 0.68], ["O", 0.9429, 0.2943, 0.205], ["Ge", 0.8346, 0.2169, 0.1408], ["O", 0.2777, 0.7585, 0.5352], ["O", 0.7199, 0.1858, 0.256], ["O", 0.1059, 0.7718, 0.941], ["O", 0.5604, 0.0537, 0.1068], ["Al", 0.0739, 0.8671, 0.8215], ["O", 0.3246, 0.8651, 0.7997], ["O", 0.9079, 0.1614, 0.8606], ["O", 0.0827, 0.9612, 0.5048], ["Al", 0.9629, 0.6159, 0.5217], ["O", 0.5911, 0.5591, 0.8041], ["O", 0.4555, 0.818, 0.0749], ["Al", 0.4861, 0.6621, 0.0592], ["Al", 0.6073, 0.2996, 0.9788], ["O", 0.6743, 0.5334, 0.2639], ["O", 0.2249, 0.0461, 0.6827], ["O", 0.266, 0.6316, 0.8102], ["Ge", 0.7556, 0.1394, 0.6095], ["O", 0.75, 0.274, 0.0305], ["O", 0.9087, 0.3971, 0.8634], ["O", 0.1793, 0.1917, 0.2641], ["O", 0.5207, 0.1953, 0.9168], ["Al", 0.1397, 0.6305, 0.8945]]}, "run_times": ["r²SCAN and HSE06 on the channel's crystal in our DFT code (8 atoms): 44 s on 16 vCPUs (Intel Xeon).", "melt and quench of the insulator on the channel with PET-MAD, 10 runs (255 atoms): 673 to 1,696 s each on 16 vCPUs (AMD EPYC, Intel Xeon).", "r²SCAN relaxation of the stack in our DFT code, 10 runs (255 atoms): 208 to 568 s each on 16 vCPUs (AMD EPYC, Intel Xeon).", "melt, quench and vibrations of the glass with PET-MAD, on its energy's gradient, 6 runs (122 atoms): 2,805 to 4,140 s each on 4 vCPUs (AMD EPYC, Intel Xeon).", "r²SCAN relaxation of the glass in our DFT code, 6 runs (122 atoms): 153 to 290 s each on 16 vCPUs (AMD EPYC, Intel Xeon).", "levels of the glass in our DFT code, once with HSE06 and twice with dielectric-dependent PBE0, 6 runs (122 atoms): 245 to 768 s each on 16 vCPUs (AMD EPYC, Intel Xeon)."]}